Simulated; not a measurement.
{"formula": "Ti7VN8", "space_group": "Fm-3m", "property": "dilute substitutional solute", "of": {"solute": "O", "on_the_site_of": "N"}, "method": {"name": "r²SCAN supercell, relaxed in a fixed cell and corrected for its strain", "program": "dft", "known_error": "In pure non-magnetic metals, plain r²SCAN missed 22 measured heats of solution by 0.13 eV on average and up to 0.5, 32 changes of volume by 0.6 Å³ and up to 3.8, with transition metals' the worst, and 18 bindings with a vacancy by 0.07 eV and up to 0.2, and all three heats at saturation were 0.3 to 0.7 eV too high; no compound was checked; no magnet was checked in this functional."}, "notes": ["No site between the atoms was calculated. Each relaxation kept its starting symmetry, so a lower form with less would have been missed. Zero-point motion and the entropy of vibrations are left out.", "An element's sites are numbered in the order in which the structure lists them.", "The remaining notes are on the crystal's structure and ground state.", "r²SCAN can give a metal moments that are too large, or that the real one lacks, and can choose the wrong order."], "values": {"replaces": "N", "site": ["N", "24e", 0.249, 0, 0], "heat_of_solution_from_its_element_eV": -3.88, "chemical_potential_of_the_replaced_atom_for_that_heat_from_its_element_eV": -2.14, "heat_of_solution_at_saturation_eV": 0.33, "change_of_volume_Å3_per_solute_atom": 1.0}, "structure": {"cell": {"a": 8.452}, "sites": [["Ti", "4a", 0, 0, 0], ["Ti", "24d", 0, 0.25, 0.25], ["V", "4b", 0.5, 0.5, 0.5], ["N", "8c", 0.25, 0.25, 0.25], ["N", "24e", 0.249, 0, 0]], "relaxed_in": "r²SCAN", "starting_structure": "an ordered model of a disordered alloy, made by putting other elements into a structure from the Materials Project or the Crystallography Open Database and relaxing it with the learned potential PET-OMat"}, "ground_state": {"method": "r²SCAN", "program": "dft", "energy_above_hull_meV_per_atom": 5, "magnetic_order": "ferrimagnetic"}, "notes_on_the_results": {"notes": ["One atom of O took the place of one of N in a ferrimagnetic supercell of 96 atoms that repeats every 10.4 Å, and the atoms were relaxed in the fixed cell. Each of two unlike sites was calculated.", "Its heat of solution on N2 is −3.88 eV, counted from O₂ molecules, so dissolving it gives off heat. That is for the growth of the host that favours the solute most, with a chemical potential, counted from the element at 0 K, of −2.14 eV for N, in equilibrium with solid TiN from the Materials Project and solid V₂N from the Materials Project. It would be −3.83 eV on N1. At saturation the heat on N2 is 0.33 eV, with chemical potentials, counted from the elements at 0 K, of −4.20 eV for O and −2.14 eV for N, in equilibrium with solid TiN from the Materials Project, solid V₂N from the Materials Project and solid TiVO₃ from the Materials Project. The higher that is, the less dissolves there. The other elements' sites weren't calculated, and may be cheaper.", "Relaxing moves the nearest atoms: 5 Ti by 0.09 Å outwards on average; 1 V by 0.07 Å outwards. By the cell's stress and the host's bulk modulus, each atom of O would swell the crystal by 1.0 Å³, or 10% of a mean atom's volume. The O has next to no moment. It changes the crystal's net moment by −0.31 μB."]}, "run_times": {"this_property": ["Choice of a supercell: 2 s on 16 vCPUs (Intel Xeon).", "r²SCAN single point, 5 runs (spin-polarised): from 31 s (16 atoms, 1,080 k-points) to 12 min (96 atoms, 180 k-points) on 16 vCPUs, summing to 25 min.", "r²SCAN relaxation in a fixed cell, 4 runs (96 atoms, 3×3×3 k-mesh, spin-polarised): from 3.3 min (5 steps) to 6.0 min (8 steps) on 16 vCPUs (AMD EPYC), summing to 17 min.", "Together these used 11 vCPU-hours.", "Its runs, timed or not, include those on the perfect crystal, but not any shared ones behind its elements' energies and its competing phases."]}}